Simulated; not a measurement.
{"formula": "CuNi3Se4", "space_group": "P-4m2", "property": "a calculation that gave no result", "of": {"calculation": "magnetocrystalline anisotropy", "settings": {"functional": "r2SCAN", "self-consistent": false}}, "method": {"name": "magnetocrystalline anisotropy, for the crystal as relaxed in r²SCAN", "program": "dft"}, "notes": ["The remaining notes are on the crystal's structure and ground state.", "Without a U, r²SCAN can turn an insulating sulfide or selenide with moments into a metal, as r²SCAN did GaV₄S₈ in our tests, though most such metals had no gap in HSE06 either."], "caution": "The crystal's structure or ground state is in some doubt; see the notes after the results.", "structure": {"cell": {"a": 3.775, "c": 10.706}, "sites": [["Cu", "1a", 0, 0, 0], ["Ni", "1d", 0, 0, 0.5], ["Ni", "2f", 0.5, 0.5, 0.2554], ["Se", "2g", 0, 0.5, 0.1331], ["Se", "2g", 0, 0.5, 0.6214]], "relaxed_in": "r²SCAN", "starting_structure": "a calculated one from the Alexandria database"}, "ground_state": {"method": "r²SCAN", "program": "dft", "energy_above_hull_meV_per_atom": 93, "magnetic_order": "antiferromagnetic"}, "notes_on_the_results": {"notes": ["The anisotropy is not settled, since the spins' response to spin–orbit coupling comes out unstable. An unstable response may be the method's fault, or the calculated collinear order may be no minimum.", "The remaining notes are on the crystal's structure and ground state.", "Only some starts reach its moments, and DFT often gives such a metal moments that the real one lacks, so this one's may not be real."]}, "run_times": {"this_calculation": ["r²SCAN single point with force-theorem magnetic anisotropy, stopped by an error, 3 runs (16 atoms, 147 k-points, spin-polarised): 79 s to 3.0 min each on 16 vCPUs, summing to 6.5 min."]}}